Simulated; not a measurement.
{"series": "A molecule breaks one of a surface atom's bonds (the etchant: H₂O; the proton's relay: NH₃; the surface: β-Si₃N₄(0001) with 6.0 NH₂ and 6.0 NH per nm²; the site: 1; the atom's end groups: (OH); the atom's bonds to the solid: 3; the kind of bond: one to the solid)", "what_changes": "the bond", "about": "These values are gathered from the members' own records, and the series may have further members that aren't given here. A pair of members is compared in the methods that have both. The methods disagree on it if two put it in opposite orders, each by more than any stated margin, and it's otherwise too close to tell if one is within that margin. Signs are counted likewise. A percentage is null where the mean size is within the margin. Agreement between methods doesn't show that they're right.", "quantities": [{"quantity": "the barrier from the lowest earlier minimum on the surface to the saddle, in eV", "methods_and_checks": [{"for": ["to *N (a back bond)"], "about": "Plane-wave PAW DFT on slabs in VASP 6.6.1, with no zero-point terms. A learned potential proposed the structures, r²SCAN+rVV10 converged them, and any other method is a single point on those. Where 17 saddles from the same search were set against experiments, mostly for small molecules on silicon and metals, r²SCAN+rVV10's energy from the gas was off by 0.38 eV on average (70% of their mean size), and too low in 16. Against seven measured activation energies of eliminations from silanes, halodisilanes and germanes in the gas, r²SCAN+rVV10 with zero-point terms was off by 0.18 eV on average (8%), and missed our mark on the changes between like reactions (0.28 eV off, or about 100% of their mean size). On those molecules ωB97M-V (7%) and CCSD(T) (5%) met our marks. The highest step of one atom's removal didn't predict the measured activation energies of eight whole etches of Si and SiO₂, and missed our mark. Three of those, all by halogens or their atoms, had a stage for which no path to a stable product was found, and the other five were off by 0.8 eV on average (about 80%). These checks, and any counts of repeated searches, are from calculations in our DFT code, another code. The quickest 26 of 28 steps that were searched afresh in both codes had the same sort of outcome, though in one a search found only a part of the path. Their r²SCAN+rVV10 barriers and other energies differed by a mean 0.018 eV (under 2%), and by at most 0.05 eV but for two reaction energies (0.13 and 0.28 eV), whose searches probably found different products. The other 2 weren't compared. RPBE has no dispersion term, so can put a state that dispersion binds, as it does a large adsorbed molecule, far too high. The methods' agreement is therefore also counted without it. A value “on a cluster” is a hybrid's on the slab, corrected to the named method on a cluster that is cut from it, and so isn't independent of that hybrid's."}, {"for": ["to *NH (a back bond)"], "about": "Plane-wave PAW DFT on slabs in VASP 6.6.1, with no zero-point terms. A learned potential proposed the structures, r²SCAN+rVV10 converged them, and any other method is a single point on those. Where 17 saddles from the same search were set against experiments, mostly for small molecules on silicon and metals, r²SCAN+rVV10's energy from the gas was off by 0.38 eV on average (70% of their mean size), and too low in 16. Against seven measured activation energies of eliminations from silanes, halodisilanes and germanes in the gas, r²SCAN+rVV10 with zero-point terms was off by 0.18 eV on average (8%), and missed our mark on the changes between like reactions (0.28 eV off, or about 100% of their mean size). On those molecules ωB97M-V (7%) and CCSD(T) (5%) met our marks. The highest step of one atom's removal didn't predict the measured activation energies of eight whole etches of Si and SiO₂, and missed our mark. Three of those, all by halogens or their atoms, had a stage for which no path to a stable product was found, and the other five were off by 0.8 eV on average (about 80%). These checks, and any counts of repeated searches, are from calculations in our DFT code, another code. The quickest 26 of 28 steps that were searched afresh in both codes had the same sort of outcome, though in one a search found only a part of the path. Their r²SCAN+rVV10 barriers and other energies differed by a mean 0.018 eV (under 2%), and by at most 0.05 eV but for two reaction energies (0.13 and 0.28 eV), whose searches probably found different products. The other 2 weren't compared. RPBE has no dispersion term, so can put a state that dispersion binds, as it does a large adsorbed molecule, far too high. The methods' agreement is therefore also counted without it."}], "members": [{"member": "to *N (a back bond)", "note": "Its own record lists a doubt.", "r²SCAN+rVV10": 2.28, "CCSD(T) on a cluster": 2.47, "HSE06-D3(BJ)": 2.39, "rev-vdW-DF2": 2.27, "RPBE": 2.69, "ωB97M-V on a cluster": 2.42}, {"member": "to *NH (a back bond)", "note": "Its own record lists a doubt. The bond may stay as a dative one, so this is an addition across it. A proton is held on the way by the surface's own N, so the surface helps this path as a base or a relay would. The relay gives its proton to a neighbouring NH₂, which delivers one without the relay. The two intermediates are alike but for the numbering of that group's H atoms. ", "r²SCAN+rVV10": 1.92, "HSE06-D3(BJ)": 2.08, "rev-vdW-DF2": 1.85, "RPBE": 2.36}], "agreement": {"margin": 0.03, "all methods but CCSD(T) on a cluster and RPBE and ωB97M-V on a cluster": {"on_each_member's_sign": {"agree": 2, "disagree": 0}, "on_each_pair's_order": {"agree": 1, "disagree": 0}}, "all methods": {"on_each_member's_sign": {"agree": 2, "disagree": 0}, "on_each_pair's_order": {"agree": 1, "disagree": 0}}, "HSE06-D3(BJ) against r²SCAN+rVV10": {"on_each_member's_sign": {"agree": 2, "disagree": 0}, "on_each_pair's_order": {"agree": 1, "disagree": 0}, "mean_difference": 0.135, "mean_absolute_difference_as_percent_of_the_mean_size": 6.4, "mean_absolute_difference_in_changes_between_members_as_percent_of_their_mean_size": 13.9}, "rev-vdW-DF2 against r²SCAN+rVV10": {"on_each_member's_sign": {"agree": 2, "disagree": 0}, "on_each_pair's_order": {"agree": 1, "disagree": 0}, "mean_difference": -0.04, "mean_absolute_difference_as_percent_of_the_mean_size": 1.9, "mean_absolute_difference_in_changes_between_members_as_percent_of_their_mean_size": 16.7}, "RPBE against r²SCAN+rVV10": {"on_each_member's_sign": {"agree": 2, "disagree": 0}, "on_each_pair's_order": {"agree": 1, "disagree": 0}, "mean_difference": 0.425, "mean_absolute_difference_as_percent_of_the_mean_size": 20.2, "mean_absolute_difference_in_changes_between_members_as_percent_of_their_mean_size": 8.3}}}, {"quantity": "the largest rise on the whole way from the reactants to the products, any desorption included, in eV", "methods_and_checks": [{"for": ["to *N (a back bond)"], "about": "Plane-wave PAW DFT on slabs in VASP 6.6.1, with no zero-point terms. A learned potential proposed the structures, r²SCAN+rVV10 converged them, and any other method is a single point on those. Where 17 saddles from the same search were set against experiments, mostly for small molecules on silicon and metals, r²SCAN+rVV10's energy from the gas was off by 0.38 eV on average (70% of their mean size), and too low in 16. Against seven measured activation energies of eliminations from silanes, halodisilanes and germanes in the gas, r²SCAN+rVV10 with zero-point terms was off by 0.18 eV on average (8%), and missed our mark on the changes between like reactions (0.28 eV off, or about 100% of their mean size). On those molecules ωB97M-V (7%) and CCSD(T) (5%) met our marks. The highest step of one atom's removal didn't predict the measured activation energies of eight whole etches of Si and SiO₂, and missed our mark. Three of those, all by halogens or their atoms, had a stage for which no path to a stable product was found, and the other five were off by 0.8 eV on average (about 80%). These checks, and any counts of repeated searches, are from calculations in our DFT code, another code. The quickest 26 of 28 steps that were searched afresh in both codes had the same sort of outcome, though in one a search found only a part of the path. Their r²SCAN+rVV10 barriers and other energies differed by a mean 0.018 eV (under 2%), and by at most 0.05 eV but for two reaction energies (0.13 and 0.28 eV), whose searches probably found different products. The other 2 weren't compared. RPBE has no dispersion term, so can put a state that dispersion binds, as it does a large adsorbed molecule, far too high. The methods' agreement is therefore also counted without it. A value “on a cluster” is a hybrid's on the slab, corrected to the named method on a cluster that is cut from it, and so isn't independent of that hybrid's."}, {"for": ["to *NH (a back bond)"], "about": "Plane-wave PAW DFT on slabs in VASP 6.6.1, with no zero-point terms. A learned potential proposed the structures, r²SCAN+rVV10 converged them, and any other method is a single point on those. Where 17 saddles from the same search were set against experiments, mostly for small molecules on silicon and metals, r²SCAN+rVV10's energy from the gas was off by 0.38 eV on average (70% of their mean size), and too low in 16. Against seven measured activation energies of eliminations from silanes, halodisilanes and germanes in the gas, r²SCAN+rVV10 with zero-point terms was off by 0.18 eV on average (8%), and missed our mark on the changes between like reactions (0.28 eV off, or about 100% of their mean size). On those molecules ωB97M-V (7%) and CCSD(T) (5%) met our marks. The highest step of one atom's removal didn't predict the measured activation energies of eight whole etches of Si and SiO₂, and missed our mark. Three of those, all by halogens or their atoms, had a stage for which no path to a stable product was found, and the other five were off by 0.8 eV on average (about 80%). These checks, and any counts of repeated searches, are from calculations in our DFT code, another code. The quickest 26 of 28 steps that were searched afresh in both codes had the same sort of outcome, though in one a search found only a part of the path. Their r²SCAN+rVV10 barriers and other energies differed by a mean 0.018 eV (under 2%), and by at most 0.05 eV but for two reaction energies (0.13 and 0.28 eV), whose searches probably found different products. The other 2 weren't compared. RPBE has no dispersion term, so can put a state that dispersion binds, as it does a large adsorbed molecule, far too high. The methods' agreement is therefore also counted without it."}], "members": [{"member": "to *N (a back bond)", "note": "Its own record lists a doubt.", "r²SCAN+rVV10": 2.28, "CCSD(T) on a cluster": 2.47, "HSE06-D3(BJ)": 2.39, "rev-vdW-DF2": 2.27, "RPBE": 2.69, "ωB97M-V on a cluster": 2.42}, {"member": "to *NH (a back bond)", "note": "Its own record lists a doubt. The bond may stay as a dative one, so this is an addition across it. It includes the relay's own desorption. In r²SCAN+rVV10 its surface after the step lies 0.20 eV above the lowest product found, so a better way to the gas may need up to that much less. A proton is held on the way by the surface's own N, so the surface helps this path as a base or a relay would. The relay gives its proton to a neighbouring NH₂, which delivers one without the relay. The two intermediates are alike but for the numbering of that group's H atoms. ", "r²SCAN+rVV10": 2.12, "HSE06-D3(BJ)": 2.18, "rev-vdW-DF2": 2.04, "RPBE": 2.36}], "agreement": {"margin": 0.03, "all methods but CCSD(T) on a cluster and RPBE and ωB97M-V on a cluster": {"on_each_member's_sign": {"agree": 2, "disagree": 0}, "on_each_pair's_order": {"agree": 1, "disagree": 0}}, "all methods": {"on_each_member's_sign": {"agree": 2, "disagree": 0}, "on_each_pair's_order": {"agree": 1, "disagree": 0}}, "HSE06-D3(BJ) against r²SCAN+rVV10": {"on_each_member's_sign": {"agree": 2, "disagree": 0}, "on_each_pair's_order": {"agree": 1, "disagree": 0}, "mean_difference": 0.085, "mean_absolute_difference_as_percent_of_the_mean_size": 3.9, "mean_absolute_difference_in_changes_between_members_as_percent_of_their_mean_size": 31.3}, "rev-vdW-DF2 against r²SCAN+rVV10": {"on_each_member's_sign": {"agree": 2, "disagree": 0}, "on_each_pair's_order": {"agree": 1, "disagree": 0}, "mean_difference": -0.045, "mean_absolute_difference_as_percent_of_the_mean_size": 2.0, "mean_absolute_difference_in_changes_between_members_as_percent_of_their_mean_size": 43.8}, "RPBE against r²SCAN+rVV10": {"on_each_member's_sign": {"agree": 2, "disagree": 0}, "on_each_pair's_order": {"agree": 1, "disagree": 0}, "mean_difference": 0.325, "mean_absolute_difference_as_percent_of_the_mean_size": 14.8, "mean_absolute_difference_in_changes_between_members_as_percent_of_their_mean_size": 106.3}}}, {"quantity": "the saddle's energy from the gas, in eV", "methods_and_checks": [{"for": ["to *N (a back bond)"], "about": "Plane-wave PAW DFT on slabs in VASP 6.6.1, with no zero-point terms. A learned potential proposed the structures, r²SCAN+rVV10 converged them, and any other method is a single point on those. Where 17 saddles from the same search were set against experiments, mostly for small molecules on silicon and metals, r²SCAN+rVV10's energy from the gas was off by 0.38 eV on average (70% of their mean size), and too low in 16. Against seven measured activation energies of eliminations from silanes, halodisilanes and germanes in the gas, r²SCAN+rVV10 with zero-point terms was off by 0.18 eV on average (8%), and missed our mark on the changes between like reactions (0.28 eV off, or about 100% of their mean size). On those molecules ωB97M-V (7%) and CCSD(T) (5%) met our marks. The highest step of one atom's removal didn't predict the measured activation energies of eight whole etches of Si and SiO₂, and missed our mark. Three of those, all by halogens or their atoms, had a stage for which no path to a stable product was found, and the other five were off by 0.8 eV on average (about 80%). These checks, and any counts of repeated searches, are from calculations in our DFT code, another code. The quickest 26 of 28 steps that were searched afresh in both codes had the same sort of outcome, though in one a search found only a part of the path. Their r²SCAN+rVV10 barriers and other energies differed by a mean 0.018 eV (under 2%), and by at most 0.05 eV but for two reaction energies (0.13 and 0.28 eV), whose searches probably found different products. The other 2 weren't compared. RPBE has no dispersion term, so can put a state that dispersion binds, as it does a large adsorbed molecule, far too high. The methods' agreement is therefore also counted without it. A value “on a cluster” is a hybrid's on the slab, corrected to the named method on a cluster that is cut from it, and so isn't independent of that hybrid's."}, {"for": ["to *NH (a back bond)"], "about": "Plane-wave PAW DFT on slabs in VASP 6.6.1, with no zero-point terms. A learned potential proposed the structures, r²SCAN+rVV10 converged them, and any other method is a single point on those. Where 17 saddles from the same search were set against experiments, mostly for small molecules on silicon and metals, r²SCAN+rVV10's energy from the gas was off by 0.38 eV on average (70% of their mean size), and too low in 16. Against seven measured activation energies of eliminations from silanes, halodisilanes and germanes in the gas, r²SCAN+rVV10 with zero-point terms was off by 0.18 eV on average (8%), and missed our mark on the changes between like reactions (0.28 eV off, or about 100% of their mean size). On those molecules ωB97M-V (7%) and CCSD(T) (5%) met our marks. The highest step of one atom's removal didn't predict the measured activation energies of eight whole etches of Si and SiO₂, and missed our mark. Three of those, all by halogens or their atoms, had a stage for which no path to a stable product was found, and the other five were off by 0.8 eV on average (about 80%). These checks, and any counts of repeated searches, are from calculations in our DFT code, another code. The quickest 26 of 28 steps that were searched afresh in both codes had the same sort of outcome, though in one a search found only a part of the path. Their r²SCAN+rVV10 barriers and other energies differed by a mean 0.018 eV (under 2%), and by at most 0.05 eV but for two reaction energies (0.13 and 0.28 eV), whose searches probably found different products. The other 2 weren't compared. RPBE has no dispersion term, so can put a state that dispersion binds, as it does a large adsorbed molecule, far too high. The methods' agreement is therefore also counted without it."}], "members": [{"member": "to *N (a back bond)", "note": "Its own record lists a doubt.", "r²SCAN+rVV10": 1.32, "CCSD(T) on a cluster": 1.62, "HSE06-D3(BJ)": 1.47, "rev-vdW-DF2": 1.36, "RPBE": 2.32, "ωB97M-V on a cluster": 1.55}, {"member": "to *NH (a back bond)", "note": "Its own record lists a doubt. The bond may stay as a dative one, so this is an addition across it. A proton is held on the way by the surface's own N, so the surface helps this path as a base or a relay would. The relay gives its proton to a neighbouring NH₂, which delivers one without the relay. The two intermediates are alike but for the numbering of that group's H atoms. ", "r²SCAN+rVV10": 0.96, "HSE06-D3(BJ)": 1.17, "rev-vdW-DF2": 0.98, "RPBE": 2.05}], "agreement": {"margin": 0.03, "all methods but CCSD(T) on a cluster and RPBE and ωB97M-V on a cluster": {"on_each_member's_sign": {"agree": 2, "disagree": 0}, "on_each_pair's_order": {"agree": 1, "disagree": 0}}, "all methods": {"on_each_member's_sign": {"agree": 2, "disagree": 0}, "on_each_pair's_order": {"agree": 1, "disagree": 0}}, "HSE06-D3(BJ) against r²SCAN+rVV10": {"on_each_member's_sign": {"agree": 2, "disagree": 0}, "on_each_pair's_order": {"agree": 1, "disagree": 0}, "mean_difference": 0.18, "mean_absolute_difference_as_percent_of_the_mean_size": 15.8, "mean_absolute_difference_in_changes_between_members_as_percent_of_their_mean_size": 16.7}, "rev-vdW-DF2 against r²SCAN+rVV10": {"on_each_member's_sign": {"agree": 2, "disagree": 0}, "on_each_pair's_order": {"agree": 1, "disagree": 0}, "mean_difference": 0.03, "mean_absolute_difference_as_percent_of_the_mean_size": 2.6, "mean_absolute_difference_in_changes_between_members_as_percent_of_their_mean_size": 5.6}, "RPBE against r²SCAN+rVV10": {"on_each_member's_sign": {"agree": 2, "disagree": 0}, "on_each_pair's_order": {"agree": 1, "disagree": 0}, "mean_difference": 1.04, "mean_absolute_difference_as_percent_of_the_mean_size": 91.7, "mean_absolute_difference_in_changes_between_members_as_percent_of_their_mean_size": 25.0}}}, {"quantity": "the adsorption energy, in eV", "methods_and_checks": [{"for": ["to *N (a back bond)"], "about": "Plane-wave PAW DFT on slabs in VASP 6.6.1, with no zero-point terms. A learned potential proposed the structures, r²SCAN+rVV10 converged them, and any other method is a single point on those. Where 17 saddles from the same search were set against experiments, mostly for small molecules on silicon and metals, r²SCAN+rVV10's energy from the gas was off by 0.38 eV on average (70% of their mean size), and too low in 16. Against seven measured activation energies of eliminations from silanes, halodisilanes and germanes in the gas, r²SCAN+rVV10 with zero-point terms was off by 0.18 eV on average (8%), and missed our mark on the changes between like reactions (0.28 eV off, or about 100% of their mean size). On those molecules ωB97M-V (7%) and CCSD(T) (5%) met our marks. The highest step of one atom's removal didn't predict the measured activation energies of eight whole etches of Si and SiO₂, and missed our mark. Three of those, all by halogens or their atoms, had a stage for which no path to a stable product was found, and the other five were off by 0.8 eV on average (about 80%). These checks, and any counts of repeated searches, are from calculations in our DFT code, another code. The quickest 26 of 28 steps that were searched afresh in both codes had the same sort of outcome, though in one a search found only a part of the path. Their r²SCAN+rVV10 barriers and other energies differed by a mean 0.018 eV (under 2%), and by at most 0.05 eV but for two reaction energies (0.13 and 0.28 eV), whose searches probably found different products. The other 2 weren't compared. RPBE has no dispersion term, so can put a state that dispersion binds, as it does a large adsorbed molecule, far too high. The methods' agreement is therefore also counted without it. A value “on a cluster” is a hybrid's on the slab, corrected to the named method on a cluster that is cut from it, and so isn't independent of that hybrid's."}, {"for": ["to *NH (a back bond)"], "about": "Plane-wave PAW DFT on slabs in VASP 6.6.1, with no zero-point terms. A learned potential proposed the structures, r²SCAN+rVV10 converged them, and any other method is a single point on those. Where 17 saddles from the same search were set against experiments, mostly for small molecules on silicon and metals, r²SCAN+rVV10's energy from the gas was off by 0.38 eV on average (70% of their mean size), and too low in 16. Against seven measured activation energies of eliminations from silanes, halodisilanes and germanes in the gas, r²SCAN+rVV10 with zero-point terms was off by 0.18 eV on average (8%), and missed our mark on the changes between like reactions (0.28 eV off, or about 100% of their mean size). On those molecules ωB97M-V (7%) and CCSD(T) (5%) met our marks. The highest step of one atom's removal didn't predict the measured activation energies of eight whole etches of Si and SiO₂, and missed our mark. Three of those, all by halogens or their atoms, had a stage for which no path to a stable product was found, and the other five were off by 0.8 eV on average (about 80%). These checks, and any counts of repeated searches, are from calculations in our DFT code, another code. The quickest 26 of 28 steps that were searched afresh in both codes had the same sort of outcome, though in one a search found only a part of the path. Their r²SCAN+rVV10 barriers and other energies differed by a mean 0.018 eV (under 2%), and by at most 0.05 eV but for two reaction energies (0.13 and 0.28 eV), whose searches probably found different products. The other 2 weren't compared. RPBE has no dispersion term, so can put a state that dispersion binds, as it does a large adsorbed molecule, far too high. The methods' agreement is therefore also counted without it."}], "members": [{"member": "to *N (a back bond)", "note": "Its own record lists a doubt.", "r²SCAN+rVV10": -0.96, "CCSD(T) on a cluster": -0.85, "HSE06-D3(BJ)": -0.93, "rev-vdW-DF2": -0.91, "RPBE": -0.36, "ωB97M-V on a cluster": -0.87}, {"member": "to *NH (a back bond)", "note": "Its own record lists a doubt. The bond may stay as a dative one, so this is an addition across it.", "r²SCAN+rVV10": -0.96, "HSE06-D3(BJ)": -0.91, "rev-vdW-DF2": -0.87, "RPBE": -0.31}], "agreement": {"margin": 0.03, "all methods but CCSD(T) on a cluster and RPBE and ωB97M-V on a cluster": {"on_each_member's_sign": {"agree": 2, "disagree": 0}, "on_each_pair's_order": {"agree": 0, "disagree": 0, "too_close_to_tell": 1}}, "all methods": {"on_each_member's_sign": {"agree": 2, "disagree": 0}, "on_each_pair's_order": {"agree": 0, "disagree": 0, "too_close_to_tell": 1}}, "HSE06-D3(BJ) against r²SCAN+rVV10": {"on_each_member's_sign": {"agree": 2, "disagree": 0}, "on_each_pair's_order": {"agree": 0, "disagree": 0, "too_close_to_tell": 1}, "mean_difference": 0.04, "mean_absolute_difference_as_percent_of_the_mean_size": 4.2, "mean_absolute_difference_in_changes_between_members_as_percent_of_their_mean_size": null}, "rev-vdW-DF2 against r²SCAN+rVV10": {"on_each_member's_sign": {"agree": 2, "disagree": 0}, "on_each_pair's_order": {"agree": 0, "disagree": 0, "too_close_to_tell": 1}, "mean_difference": 0.07, "mean_absolute_difference_as_percent_of_the_mean_size": 7.3, "mean_absolute_difference_in_changes_between_members_as_percent_of_their_mean_size": null}, "RPBE against r²SCAN+rVV10": {"on_each_member's_sign": {"agree": 2, "disagree": 0}, "on_each_pair's_order": {"agree": 0, "disagree": 0, "too_close_to_tell": 1}, "mean_difference": 0.625, "mean_absolute_difference_as_percent_of_the_mean_size": 65.1, "mean_absolute_difference_in_changes_between_members_as_percent_of_their_mean_size": null}}}, {"quantity": "the reaction energy, in eV", "methods_and_checks": [{"for": ["to *N (a back bond)"], "about": "Plane-wave PAW DFT on slabs in VASP 6.6.1, with no zero-point terms. A learned potential proposed the structures, r²SCAN+rVV10 converged them, and any other method is a single point on those. Where 17 saddles from the same search were set against experiments, mostly for small molecules on silicon and metals, r²SCAN+rVV10's energy from the gas was off by 0.38 eV on average (70% of their mean size), and too low in 16. Against seven measured activation energies of eliminations from silanes, halodisilanes and germanes in the gas, r²SCAN+rVV10 with zero-point terms was off by 0.18 eV on average (8%), and missed our mark on the changes between like reactions (0.28 eV off, or about 100% of their mean size). On those molecules ωB97M-V (7%) and CCSD(T) (5%) met our marks. The highest step of one atom's removal didn't predict the measured activation energies of eight whole etches of Si and SiO₂, and missed our mark. Three of those, all by halogens or their atoms, had a stage for which no path to a stable product was found, and the other five were off by 0.8 eV on average (about 80%). These checks, and any counts of repeated searches, are from calculations in our DFT code, another code. The quickest 26 of 28 steps that were searched afresh in both codes had the same sort of outcome, though in one a search found only a part of the path. Their r²SCAN+rVV10 barriers and other energies differed by a mean 0.018 eV (under 2%), and by at most 0.05 eV but for two reaction energies (0.13 and 0.28 eV), whose searches probably found different products. The other 2 weren't compared. RPBE has no dispersion term, so can put a state that dispersion binds, as it does a large adsorbed molecule, far too high. The methods' agreement is therefore also counted without it. A value “on a cluster” is a hybrid's on the slab, corrected to the named method on a cluster that is cut from it, and so isn't independent of that hybrid's."}, {"for": ["to *NH (a back bond)"], "about": "Plane-wave PAW DFT on slabs in VASP 6.6.1, with no zero-point terms. A learned potential proposed the structures, r²SCAN+rVV10 converged them, and any other method is a single point on those. Where 17 saddles from the same search were set against experiments, mostly for small molecules on silicon and metals, r²SCAN+rVV10's energy from the gas was off by 0.38 eV on average (70% of their mean size), and too low in 16. Against seven measured activation energies of eliminations from silanes, halodisilanes and germanes in the gas, r²SCAN+rVV10 with zero-point terms was off by 0.18 eV on average (8%), and missed our mark on the changes between like reactions (0.28 eV off, or about 100% of their mean size). On those molecules ωB97M-V (7%) and CCSD(T) (5%) met our marks. The highest step of one atom's removal didn't predict the measured activation energies of eight whole etches of Si and SiO₂, and missed our mark. Three of those, all by halogens or their atoms, had a stage for which no path to a stable product was found, and the other five were off by 0.8 eV on average (about 80%). These checks, and any counts of repeated searches, are from calculations in our DFT code, another code. The quickest 26 of 28 steps that were searched afresh in both codes had the same sort of outcome, though in one a search found only a part of the path. Their r²SCAN+rVV10 barriers and other energies differed by a mean 0.018 eV (under 2%), and by at most 0.05 eV but for two reaction energies (0.13 and 0.28 eV), whose searches probably found different products. The other 2 weren't compared. RPBE has no dispersion term, so can put a state that dispersion binds, as it does a large adsorbed molecule, far too high. The methods' agreement is therefore also counted without it."}], "members": [{"member": "to *N (a back bond)", "note": "Its own record lists a doubt. It's to the lowest product found, which is at another bond or site than the path. The path's own is +0.88 eV in r²SCAN+rVV10.", "r²SCAN+rVV10": 0.03, "HSE06-D3(BJ)": 0.2, "rev-vdW-DF2": 0.14, "RPBE": 0.53}, {"member": "to *NH (a back bond)", "note": "Its own record lists a doubt. The bond may stay as a dative one, so this is an addition across it. It's to the lowest product found. The path's own is +1.16 eV in r²SCAN+rVV10.", "r²SCAN+rVV10": 0.96, "HSE06-D3(BJ)": 1.08, "rev-vdW-DF2": 0.98, "RPBE": 1.73}], "agreement": {"margin": 0.03, "all methods but RPBE": {"on_each_member's_sign": {"agree": 1, "disagree": 0, "too_close_to_tell": 1}, "on_each_pair's_order": {"agree": 1, "disagree": 0}}, "all methods": {"on_each_member's_sign": {"agree": 1, "disagree": 0, "too_close_to_tell": 1}, "on_each_pair's_order": {"agree": 1, "disagree": 0}}, "HSE06-D3(BJ) against r²SCAN+rVV10": {"on_each_member's_sign": {"agree": 1, "disagree": 0, "too_close_to_tell": 1}, "on_each_pair's_order": {"agree": 1, "disagree": 0}, "mean_difference": 0.145, "mean_absolute_difference_as_percent_of_the_mean_size": 29.3, "mean_absolute_difference_in_changes_between_members_as_percent_of_their_mean_size": 5.4}, "rev-vdW-DF2 against r²SCAN+rVV10": {"on_each_member's_sign": {"agree": 1, "disagree": 0, "too_close_to_tell": 1}, "on_each_pair's_order": {"agree": 1, "disagree": 0}, "mean_difference": 0.065, "mean_absolute_difference_as_percent_of_the_mean_size": 13.1, "mean_absolute_difference_in_changes_between_members_as_percent_of_their_mean_size": 9.7}, "RPBE against r²SCAN+rVV10": {"on_each_member's_sign": {"agree": 1, "disagree": 0, "too_close_to_tell": 1}, "on_each_pair's_order": {"agree": 1, "disagree": 0}, "mean_difference": 0.635, "mean_absolute_difference_as_percent_of_the_mean_size": 128.3, "mean_absolute_difference_in_changes_between_members_as_percent_of_their_mean_size": 29.0}}}]}